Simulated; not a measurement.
{"title": "Diffusion of In through CoSi₂, by Si vacancies", "series": ["Guests in CoSi₂, on the Si site", "In in silicides, on a non-metal's site"], "method": "Plane-wave PAW DFT in our DFT code, in a neutral periodic cell of the ideal crystal, of fixed size, at 0 K, with no zero-point energy or spin–orbit coupling. The learned potential PET-OMat-S 1.0 proposed starting structures, and gives none of the values. r²SCAN relaxed them with quicker settings: a 2×2×2 k-mesh, a smearing of 0.2 eV, coarser grids, larger cores for a host's late metals, and plane waves that fade out around 390 eV. r²SCAN's energies are single points at those structures, on a 5×5×5 mesh (interpolated from a coarser one) with that cutoff at 510 eV and a search for lower electronic and magnetic states, and are extrapolated from a smearing of 0.1 eV to none. PBEsol, RPBE and optB86b-vdW gave single points on the coarse mesh, with spin only where r²SCAN has moments and with those structures stretched to each one's own lattice, and take r²SCAN's correction for the mesh.", "search": "The potential found 24 forms and tried 107 paths between them. r²SCAN then made 20 relaxations, screened the saddles that could matter by single points, and made 14 climbing-image elastic bands, from bent starts. No saddle's vibrations were calculated. The search allows one vacancy, within 4.8 Å of the guest, and at most one host atom on a wrong site, so it leaves out clusters of vacancies. This is diffusion through the perfect lattice, while in a real film grain boundaries are often much faster.", "definitions": "The migration barrier is the highest saddle of the lowest path found on which the guest can travel without end, over the defect's lowest form. The pair has to travel as a whole, so the vacancy must also get round the guest, or leave it and come back. A binding energy is positive where the two attract. The activation energies are the highest saddle over the lone guest on its site, with and without the cost of making the vacancy, and hold at low temperature while few guests are paired. But where a vacancy costs less than the binding energy, most guests on these sites are paired in equilibrium, so the one with equilibrium vacancies counts from the pair, and equals the migration barrier. Clusters aren't allowed for. A guest that prefers another sort of site has to pay that difference too. A removed host atom goes to a reservoir at either of two limits. Each is where the host meets that pure element (hexagonal close-packed Co; diamond-cubic Si) or, if that comes first, where the other element's vacancies cost nothing. Each method has its own limits, which are named as in r²SCAN. These are outer bounds, which ignore antisites, the host's other compounds and any that the guest would form. A relaxation volume is by how much the defect would swell a free crystal, and directions are on the conventional cell's three axes.", "known_errors": "Against measurements, the main method's activation energies with equilibrium vacancies, taken at a pure element's chemical potential or midway between the two and not at these records' narrower limits, were 51% off on average (2.25 eV, and at worst 101% too high, for Mo in MoSi₂) for 10 cases in TiC, ZrC, NbC, NiAl, MoSi₂, TiSi₂, CoSi₂ and TiN, and 9 were too high. That misses our mark for the values. The other functionals erred alike. The cell's size and the search's limits explain a part. The rest, which wasn't tested, is probably that real samples are off stoichiometry, and diffuse by clusters of defects or along boundaries. So diffusion in a real film may be many decades faster. The barrier wasn't checked apart from the other terms. In tests, a final mesh 1.6 times as dense moved 9 barriers by 0.01 eV on average (0.4% of their size, and 0.03 eV at most), and 21 vacancies' formation energies by 0.03 eV on average (1.4% of their size, and 0.13 eV at most). Cells of twice the size moved 14 barriers by 0.09 eV on average (3.0% of their size, and 0.39 eV at most), and 12 vacancies' formation energies by 0.07 eV on average (2.3% of their size, and 0.29 eV at most). VASP in our DFT code's place moved 7 barriers by 0.01 eV on average (0.3% of their size, and 0.02 eV at most), and 4 vacancies' formation energies by 0.01 eV on average (0.3% of their size, and 0.02 eV at most). The search can miss a lower path or form. Of 53 routes that a test searched again, twice as hard and with other potentials, 4 ended with a saddle or a resting form over 0.1 eV lower, and 2 with one that much higher, by up to 23% of the barrier. Binding energies are less sure in proportion. The denser mesh moved 7 of them by 0.03 eV on average (9% of their size, and 0.06 eV at most), and the larger cells moved 10 by 0.04 eV (10%, and 0.14 eV at most).", "doubts": ["Some of these results are doubtful; see the notes after them."], "host": {"name": "CoSi₂", "structure": "fluorite", "space_group": "Fm-3m (225)", "r²SCAN lattice constants, Å": [5.316, 5.316, 5.316], "r²SCAN bulk modulus, GPa": 197, "supercell": "192 sites, at least 15.04 Å from their images", "formation energy, eV per atom": {"r²SCAN": -0.41, "PBEsol": -0.58, "RPBE": -0.41, "optB86b-vdW": -0.45}, "r²SCAN mean Bader charges, e": {"Co": -1.16, "Si": 0.58}, "r²SCAN chemical potentials, in eV from the pure elements'": {"Co-rich": {"Co": 0.0, "Si": -0.62}, "Si-rich": {"Co": -1.23, "Si": 0.0}}}, "values": {"migration barrier, eV": {"r²SCAN": 1.72, "PBEsol": 1.58, "RPBE": 1.53, "optB86b-vdW": 1.49}, "vacancy's formation energy, eV": {"against pure Si": {"r²SCAN": 2.34, "PBEsol": 2.58, "RPBE": 2.0, "optB86b-vdW": 2.21}, "Co-rich": {"r²SCAN": 1.73, "PBEsol": 1.71, "RPBE": 1.38, "optB86b-vdW": 1.54}, "Si-rich": {"r²SCAN": 2.34, "PBEsol": 2.58, "RPBE": 2.0, "optB86b-vdW": 2.21}}, "activation energy with equilibrium vacancies, eV": {"Co-rich": {"r²SCAN": 2.83, "PBEsol": 2.6, "RPBE": 2.35, "optB86b-vdW": 2.53}, "Si-rich": {"r²SCAN": 3.44, "PBEsol": 3.47, "RPBE": 2.97, "optB86b-vdW": 3.2}}, "binding energy of the lowest pair, eV": {"r²SCAN": 0.62, "PBEsol": 0.68, "RPBE": 0.56, "optB86b-vdW": 0.5}, "activation energy at a fixed concentration of vacancies, eV": {"r²SCAN": 1.1, "PBEsol": 0.89, "RPBE": 0.97, "optB86b-vdW": 0.99}, "r²SCAN binding energy of a pair 4.6 Å apart, partly with the quicker settings, eV": 0.26, "the path's highest hop that moves the guest": {"in which": "an atom of Si moves 2.89 Å", "its top over the lowest pair, eV": {"r²SCAN": 1.72, "PBEsol": 1.58, "RPBE": 1.57, "optB86b-vdW": 1.49}}, "directions": "That barrier is for travel within the (1 -1 1) plane or any equivalent. A vacancy that goes further than 4.8 Å from the guest wasn't tried, and might open more directions at that barrier.", "migration barrier in all three dimensions (an upper bound), eV": {"r²SCAN": 1.74, "PBEsol": 1.58, "RPBE": 1.53, "optB86b-vdW": 1.5}, "agreement": "r²SCAN, PBEsol, RPBE and optB86b-vdW put the migration barrier from 1.49 to 1.72 eV, a spread of 13% of r²SCAN's value."}, "rates": {"about": "Each is log₁₀ of a rate in s⁻¹, as ν exp(−E/kT) with that functional's energy. ν is 5.9 THz, the frequency in a sine-shaped well of the limiting hop's r²SCAN height, length and mass. That leaves out the entropy and the number of equivalent hops, which can add two or more decades, and an error of 0.1 eV is 0.75 decades at 400 °C.", "one pair's passages over the highest saddle": {"100 °C": {"r²SCAN": -10.5, "PBEsol": -8.5, "RPBE": -7.9, "optB86b-vdW": -7.3}, "400 °C": {"r²SCAN": -0.1, "PBEsol": 1.0, "RPBE": 1.3, "optB86b-vdW": 1.6}, "800 °C": {"r²SCAN": 4.7, "PBEsol": 5.4, "RPBE": 5.6, "optB86b-vdW": 5.8}}}, "the lowest form, in r²SCAN": {"form": "The guest lies off the sites, 1.3 Å from the nearest. Empty or shared sites: Si (1.3 Å from the guest), Co (1.3 Å from the guest), Si (1.6 Å from the guest). An atom of Co (3.1 Å from the guest) lies off the sites, 2.3 Å from an atom of Si.", "guest's nearest atoms' distances, Å": {"Co": [2.48, 2.96, 2.96, 3.06, 3.22, 3.23], "Si": [2.71, 2.71, 2.84, 2.84]}, "guest's Bader charge, e": 0.58, "guest's Bader volume, Å³": 18.1, "guest's moment, μB": 0.0, "relaxation volume, Å³": -1.2, "atoms around the guest (x y z from it, Å)": "Co -1.75 1.75 0.19; Si 2.40 0.41 -1.19; Si -0.41 -2.40 -1.20; Si -0.46 -2.39 1.46; Si 2.39 0.47 1.46; Co 0.83 1.60 -2.34; Co -1.61 -0.83 -2.35; Co 0.99 -0.99 2.71; Co -1.59 -0.85 2.66; Co 0.86 1.60 2.67; Si -3.11 0.41 -1.14; Si -0.41 3.11 -1.14; Si -3.12 0.40 1.46; Si 2.30 -2.30 -1.21; Si -0.40 3.12 1.46"}, "the highest saddle, in r²SCAN": {"on a hop in which": "an atom of Si moves 2.89 Å", "guest's nearest atoms' distances, Å": {"Co": [2.42, 2.49, 2.5], "Si": [2.48, 2.64, 2.66, 2.76, 2.78, 2.88]}, "guest's Bader charge, e": 0.45, "guest's Bader volume, Å³": 16.2, "guest's moment, μB": 0.0, "relaxation volume, Å³": 4.6, "atoms around the guest (x y z from it, Å)": "Co -1.24 -1.51 -1.43; Si 0.25 0.95 2.28; Co 1.58 1.29 -1.43; Co 1.48 -1.35 1.49; Si -2.63 -0.19 -0.14; Si 0.28 2.64 -0.09; Si 0.20 -0.12 -2.75; Si 0.16 -2.78 0.00; Si 2.88 -0.08 0.00"}, "path": {"about": "Energies here are r²SCAN's with the quicker settings, over form A, which is the lowest with the final ones. These hops can be repeated without end, and each round advances the guest by 1.88 Å along [0 1 1] on average.", "forms": {"A": {"energy, eV": 0.0, "form": "The guest lies off the sites, 1.3 Å from the nearest. Empty or shared sites: Si (1.3 Å from the guest), Co (1.3 Å from the guest), Si (1.6 Å from the guest). An atom of Co (3.1 Å from the guest) lies off the sites, 2.3 Å from an atom of Si."}, "B": {"energy, eV": 0.24, "form": "The guest lies off the sites, 1.31 Å from the nearest. Empty or shared sites: Si (1.3 Å from the guest), Si (1.3 Å from the guest), Co (1.9 Å from the guest), Co (1.9 Å from the guest). An atom of Co (3.3 Å from the guest) lies off the sites, 2.31 Å from an atom of Si. An atom of Co (3.3 Å from the guest) lies off the sites, 2.31 Å from an atom of Si."}, "C": {"energy, eV": 0.44, "form": "The guest is on a site of Si, 0.4 Å from its centre. Empty or shared sites: Co (1.9 Å from the guest), Si (3.4 Å from the guest). An atom of Co (4.1 Å from the guest) lies off the sites, 2.33 Å from an atom of Si."}, "D": {"energy, eV": 0.98, "form": "The guest is on a site of Si, 0.31 Å from its centre. Empty or shared sites: Co (2.0 Å from the guest), Si (3.5 Å from the guest), Si (4.3 Å from the guest). An atom of Si (3.2 Å from the guest) lies off the sites, 2.25 Å from an atom of Co. An atom of Co (4.1 Å from the guest) lies off the sites, 2.28 Å from an atom of Si."}, "E": {"energy, eV": 0.46, "form": "The guest is on a site of Si, 0.38 Å from its centre. Empty or shared sites: Co (1.9 Å from the guest), Si (4.2 Å from the guest). An atom of Co (4.0 Å from the guest) lies off the sites, 2.33 Å from an atom of Si."}, "F": {"energy, eV": 0.37, "form": "The guest is on a site of Si, 0.23 Å from its centre. Empty site: Si (4.4 Å from the guest)."}}, "hops": [{"from": "A", "to": "B", "in which": "an atom of Co moves 2.65 Å", "top, eV": 1.19}, {"from": "B", "to": "A", "in which": "an atom of Co moves 2.65 Å", "top, eV": 1.19}, {"from": "A", "to": "C", "in which": "an atom of Si moves 2.89 Å", "top, eV": 1.73}, {"from": "C", "to": "D", "in which": "an atom of Si moves 1.44 Å", "top, eV": 1.0}, {"from": "D", "to": "E", "in which": "an atom of Si moves 1.48 Å", "top, eV": 1.02}, {"from": "E", "to": "F", "in which": "an atom of Co moves 2.35 Å", "top, eV": 1.5}, {"from": "F", "to": "E", "in which": "an atom of Co moves 2.35 Å", "top, eV": 1.5}, {"from": "E", "to": "D", "in which": "an atom of Si moves 1.48 Å", "top, eV": 1.02}, {"from": "D", "to": "C", "in which": "an atom of Si moves 1.44 Å", "top, eV": 1.0}, {"from": "C", "to": "A", "in which": "an atom of Si moves 2.89 Å", "top, eV": 1.73}]}, "notes_on_the_results": {"doubts": ["In r²SCAN the guest and a vacancy on the Si sites still attract by 0.26 eV when 4.6 Å apart. If that comes from the cell's size, that site's solution, binding and activation energies are off by up to as much.", "The host's atoms are arranged otherwise in the lowest pair than round the lone vacancy. The other methods take r²SCAN's choice for each, which may itself make their binding energies differ."]}, "run_times": ["r²SCAN relaxation of the perfect supercell, in our DFT code (192 atoms): 121 s on 16 vCPUs (AMD EPYC).", "r²SCAN single points at the full cutoff, on the fine mesh with a search for lower electronic states, and on the coarse mesh, in our DFT code, 8 runs (191 to 192 atoms): 898 to 3,634 s each on 32 vCPUs (AMD EPYC, Intel Xeon).", "single points in PBEsol, RPBE, optB86b-vdW, in our DFT code, 3 runs (191 to 192 atoms): 211 to 284 s each on 8 vCPUs (AMD EPYC).", "relaxations of a reference crystal or molecule in each functional, in our DFT code, 8 runs (2 to 8 atoms): 6 to 29 s each on 8 vCPUs (AMD EPYC).", "a search for forms and paths with the learned potential PET-OMat-S 1.0, which only proposes structures (191 atoms): 1,717 s on 8 vCPUs (Intel Xeon).", "a stretch of the search for the lowest path, which is many r²SCAN relaxations and elastic bands, in our DFT code, 6 runs (191 atoms): 1,170 to 3,237 s each on 16 vCPUs (AMD EPYC, Intel Xeon).", "single points in PBEsol, RPBE, optB86b-vdW, in our DFT code (191 atoms): 7,174 s on 16 vCPUs (Intel Xeon).", "a search for single sites' forms with the learned potential PET-OMat-S 1.0, which only proposes structures, 2 runs (191 to 192 atoms): 105 to 312 s each on 4 vCPUs (AMD EPYC).", "r²SCAN relaxations of one site, in our DFT code, 2 runs (191 to 192 atoms): 110 to 213 s each on 8 vCPUs (AMD EPYC)."]}